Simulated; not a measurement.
{"formula": "KPdBrF2", "space_group": "Cmcm", "property": "Bader charges", "method": {"name": "r²SCAN, with Bader's analysis of the density", "program": "our DFT code", "known_error": "In our tests on over 100 crystals, our DFT code's and VASP's mean charges of an element differed by 0.01 e in the median, and by about 0.3 e at most, in perchlorates, where our DFT code's match a calculation with all the electrons."}, "notes": ["A Bader charge is not an oxidation state: in a salt it's usually smaller, and in an alloy it also counts how the atoms share the space.", "Our own script averages the atoms' charges, and gives any maximum of the density on a bond between two like atoms of a non-metal or metalloid to those atoms.", "Electrons between the atoms, as in an electride, count as an atom's unless the density has a maximum there."], "caution": "The crystal's structure or ground state is in some doubt; see the notes after the results.", "structure": {"cell": {"a": 3.843, "b": 13.061, "c": 7.468}, "sites": [["K", "4c", 0, 0.2684, 0.25], ["Pd", "4a", 0, 0, 0], ["Br", "4c", 0, 0.5226, 0.25], ["F", "8f", 0, 0.1507, 0.5397]], "relaxed_in": "r²SCAN", "starting_structure": "a calculated one from the Alexandria database"}, "values": {"mean_charges_e": {"K": 0.89, "Pd": 0.84, "Br": -0.32, "F": -0.71}, "mean_basin_volumes_Å3": {"K": 19.3, "Pd": 15.7, "Br": 27.6, "F": 15.5}}, "ground_state": {"method": "r²SCAN", "program": "our DFT code", "energy_above_hull_meV_per_atom": 40, "magnetic_order": "none"}, "notes_on_the_results": {"notes": ["The remaining notes are on the crystal's structure and ground state.", "In our runs, under 1% of the halogen-rich crystals that began from a measured structure were metals without moments. So the real crystal may distort, split its valences or take moments, and have a gap, though HSE06 seldom opened one in such a metal's own structure."]}, "run_times": {"this_property": ["Our DFT code, r²SCAN single point with Bader charges (10 atoms, 540 k-points, spin-polarised): 16 s on 16 vCPUs (AMD EPYC)."]}}